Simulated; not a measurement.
{"formula": "KLaFeAmO6", "space_group": "F-43m", "property": "magnetic ground state among collinear orders", "method": {"name": "r²SCAN+U (U = 2.5 eV on Fe)", "program": "dft", "known_error": "On oxides and halides with a U in our tests, it told rightly whether a magnet has a net moment or is an antiferromagnet in 158 of 184, missed measured ordered moments by 0.3 μB on average, and gave an order to 10 of 11 that really have none."}, "notes": ["The moments are spins alone, and a site's is that within a sphere whose radius is about 0.4 of its atom's shortest bond.", "The values with spin–orbit coupling rest on a further run, with no atom moved and the spins started along c. All the others leave it out.", "Nearly all the compounds of Am from which the hull is built are copies of like elements' compounds, so a missing competing phase is likelier than usual.", "A partly filled 5f shell has several states in r²SCAN, and a calculation can end in one that is up to 0.1 eV per atom above the lowest, with another gap and another ranking of the magnetic orders. In our tests against measurement, r²SCAN bound trivalent americium too weakly, by about 0.8 eV for each Am atom, and tetravalent by 0.4. So it can make americium divalent where it really isn't.", "The moments on americium are the spins alone, without the orbital moment. In trivalent americium, the usual kind, the orbital moment cancels the spin, so americium may really have no moment.", "The fillings of the 5f orbitals in these states weren't compared, so some of the difference between them may not be a coupling of the spins.", "r²SCAN puts the filled 5f levels of americium too high and the empty ones too low, so the real gap may be much wider than r²SCAN's, as it was by 1.5 to 2 eV in our tests of three dioxides."], "caution": "Some of these results are doubtful; see the notes after them.", "values": {"magnetic_order": "ferromagnetic", "kind_of_order_is_decided_in_this_method": true, "net_moment_μB_per_formula_unit": 9.0, "magnetisation_T": 0.78, "site_moments_μB": {"Fe": 3.85, "Am": 4.11}, "with_spin_orbit": {"sizes_of_spin_moments_μB": {"Fe": 3.86, "Am": 3.9}, "net_spin_moment_μB_per_formula_unit": 8.84}, "without_it_on_the_same_k_points": {"sizes_of_spin_moments_μB": {"Fe": 3.85, "Am": 4.11}, "net_spin_moment_μB_per_formula_unit": 9.0}, "list_of_orders": [{"order": "parallel spins", "energy_meV_per_magnetic_atom": 0}, {"order": "spins opposed in 1/6 of the Am–Fe pairs at 4.07 Å", "energy_meV_per_magnetic_atom": 38}, {"order": "spins opposed in 1/3 of the Am–Fe pairs at 4.07 Å", "energy_meV_per_magnetic_atom": 75}, {"order": "spins opposed in half of the Am–Fe pairs at 4.07 Å", "energy_meV_per_magnetic_atom": 126}, {"order": "Am opposed to Fe (spins opposed in all of the Am–Fe pairs at 4.07 Å)", "energy_meV_per_magnetic_atom": 275}]}, "structure": {"cell": {"a": 8.144}, "sites": [["K", "4a", 0, 0, 0], ["La", "4b", 0.5, 0.5, 0.5], ["Fe", "4c", 0.25, 0.25, 0.25], ["Am", "4d", 0.75, 0.75, 0.75], ["O", "24g", 0.0081, 0.25, 0.25]], "relaxed_in": "r²SCAN+U (U = 2.5 eV on Fe)", "starting_structure": "a guess, made by putting other elements into another crystal's structure, with its cell estimated from like compounds, by learned potentials and a fit to DFT's volumes"}, "ground_state": {"method": "r²SCAN+U", "program": "dft", "energy_above_hull_meV_per_atom": 127}, "notes_on_the_results": {"notes": ["By their coarse meshes of k-points, the list's energies can be several meV off.", "The pairs that O bridges at over 140° are Am–O–Fe at 4.07 Å (180°).", "This is the lowest state found from seven collinear starts. The list's distances and energies, per Fe or Am atom, are from rougher runs with fewer k-points, on the structure relaxed from parallel spins. With the two compared states relaxed and with the full k-points, the best other state of short period (spins opposed in 1/3 of the pairs at 4.07 Å) lies 74 meV per Fe or Am atom higher. An order that turns over less often, as with two layers up and two down, or unevenly, as with one spin in four, lies closer to parallel spins, at +38 meV per Fe or Am atom with the full k-points, but isn't counted as the best other state. The list leaves out further states, from +167 up."]}}